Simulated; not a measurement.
{"formula": "Na2CdGe2S6", "space_group": "Cc", "property": "relaxed structure and ground state", "method": {"name": "PBE+D3", "program": "dft", "in_general": "The crystal is relaxed with density functional theory in a plane-wave PAW code, using PBE+D3, with spin. That is PBE, a GGA functional, with the D3(BJ) correction for dispersion forces. DFT starts from a learned potential's guess (PET-MAD or PET-OMat) where that lies near the starting structure, and from the starting structure too where the guess goes far. A few collinear magnetic orders are tried wherever a moment survives, and the relaxation keeps the starting symmetry unless such an order lowers it. All this is at 0 K, for perfectly ordered crystals, without zero-point energy, spin–orbit coupling or a Hubbard U."}, "structure": {"cell": {"a": 7.205, "b": 12.61, "c": 11.529, "beta": 98.48}, "sites": [["Na", "4a", 0, 0.0063, 0], ["Na", "4a", 0.1096, 0.3019, 0.6362], ["Cd", "4a", 0.171, 0.2517, 0.2937], ["Ge", "4a", 0.0493, 0.6395, 0.5136], ["Ge", "4a", 0.3554, 0.0238, 0.7662], ["S", "4a", 0.0892, 0.0573, 0.2756], ["S", "4a", 0.1219, 0.4337, 0.8463], ["S", "4a", 0.3155, 0.3445, 0.1323], ["S", "4a", 0.3442, 0.1879, 0.822], ["S", "4a", 0.3776, 0.2843, 0.4884], ["S", "4a", 0.3904, -0.0016, 0.5744]], "relaxed_in": "PBE+D3", "starting_structure": "a measured one from the Crystallography Open Database", "before_relaxation": {"space_group": "Cc", "cell": {"a": 7.312, "b": 12.672, "c": 11.528, "beta": 98.87}, "sites": [["Na", "4a", 0, 0.0115, 0], ["Na", "4a", 0.1003, 0.3, 0.6318], ["Cd", "4a", 0.1667, 0.2487, 0.2923], ["Ge", "4a", 0.0409, 0.6372, 0.5148], ["Ge", "4a", 0.3569, 0.0246, 0.7662], ["S", "4a", 0.0958, 0.0547, 0.2756], ["S", "4a", 0.1126, 0.4341, 0.8487], ["S", "4a", 0.3017, 0.3436, 0.1314], ["S", "4a", 0.3496, 0.1869, 0.8219], ["S", "4a", 0.3713, 0.2794, 0.4874], ["S", "4a", 0.3872, 0.0006, 0.5772]]}}, "values": {"volume_Å3_per_atom": 23.55, "density_g_per_cm3": 3.18, "formation_energy_eV_per_atom": -0.715, "band_gap_eV": 2.25, "least_direct_gap_eV": 2.25, "magnetic_order": "none"}, "measured": ["Measured at an unlisted temperature: a = 7.312 Å, b = 12.672 Å, c = 11.528 Å and β = 98.87° (Li et al., Dalton Transactions, 2017; COD 7041835). The relaxed volume is 1.8% smaller. In the measured cell, the relaxed fractional coordinates put every atom within 0.09 Å of its measured place."], "notes_on_the_results": {"notes": ["Relaxed Na₂CdGe₂S₆: space group Cc, 22 atoms in the primitive cell, 23.55 Å³ per atom, 3.18 g/cm³", "Neighbours: Na1 has 6 S at 2.78 to 3.21 Å. Na2 has 5 S at 2.77 to 2.97 Å. Cd has 4 S (1 at 2.52, 2 at 2.54 and 1 at 2.55 Å) [CdS₄ tetrahedron, angles 95 to 120°]. Ge1 and Ge2 have 4 S at 2.17 to 2.30 Å [GeS₄ tetrahedron, angles 97 to 116°]. S1 and S3 have 1 Ge at 2.19 to 2.20 Å, 1 Cd at 2.52 to 2.55 Å and 2 Na at 2.81 to 3.21 Å. S2 and S6 have 2 Ge at 2.27 to 2.30 Å (105 to 109° apart) and 2 Na at 2.82 to 3.16 Å. S4 has 1 Ge at 2.17 Å, 1 Cd at 2.54 Å (Ge–S–Cd 100°) and 1 Na at 2.91 Å. S5 has 1 Ge at 2.20 Å, 1 Cd at 2.54 Å and 2 Na at 2.77 and 2.78 Å. The shortest Cd–Ge distance is 3.50 Å, Ge–Ge 3.63 Å, Na–Ge 3.72 Å and Na–Cd 3.93 Å.", "Formation energy: −0.715 eV per atom, from bcc Na (space group Im-3m), hcp Cd (space group P6_3/mmc), Ge (space group Fd-3m) and orthorhombic S₈ (space group Fddd).", "Magnetism: no moments survive from a start with parallel spins.", "Band gap (PBE+D3): 2.25 eV, direct, at Γ."]}, "run_times": {"this_calculation": ["The learned potential PET-MAD, first guess at the structure, which DFT may not use (22 atoms): 12 s on 4 vCPUs (AMD EPYC).", "PBE+D3 single point, 2 runs (22 atoms): 22 s (24 k-points, spin-polarised) and 1.7 min (75 k-points) on 4 vCPUs.", "PBE+D3 relaxation (22 atoms, 24 k-points, 7 steps): 10 s on 16 vCPUs (AMD EPYC).", "PBE+D3 single point with band energies (22 atoms, 24 k-points, bands at 67 k-points): 21 s on 16 vCPUs (AMD EPYC).", "PBE+D3 single point with band energies (22 atoms, 24 k-points, bands at 5 k-points): 33 s on 4 vCPUs (Intel Xeon).", "s-dftd3, D3 dispersion energies at several volumes (22 atoms): 2 s on 4 vCPUs (AMD EPYC).", "Together these used 20 vCPU-minutes."]}}